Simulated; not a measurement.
{"formula": "RbWSbO6", "space_group": "Ima2", "property": "electric field gradients and quadrupole couplings", "method": {"name": "r²SCAN", "program": "dft", "known_error": "In our tests on 74 crystals, 83 quadrupole couplings of various elements lay typically 10% from the measured ones, and within 25% four times in five, though small ones can be far off."}, "notes": ["The gradients are for atoms at rest. Vzz is the tensor's principal value of largest size. A coupling is the size of eQVzz/h, for the isotope's tabulated quadrupole moment Q (Stone, IAEA, INDC(NDS)-0833, 2021). A site's number counts its element's sites in the structure's order.", "Spin–orbit coupling is left out, which can move the gradients at and beside W and Sb. In our tests it moved some heavy elements' by next to nothing, and Bi's in Bi₂Se₃ by over half.", "We haven't compared a gradient at W with measurement, so the known error doesn't cover it.", "The remaining notes are on the crystal's structure and ground state.", "In a wide-gap oxide of Ti, V, Nb, Ta, Mo or W, the gap in r²SCAN is typically 0 to 15% below the measured edge of absorption, by our tests."], "structure": {"cell": {"a": 7.186, "b": 10.182, "c": 7.456}, "sites": [["Rb", "4b", 0.25, 0.1349, 0], ["W", "4b", 0.25, 0.7401, 0.2355], ["Sb", "4a", 0, 0, 0.4554], ["O", "4b", 0.25, 0.0757, 0.4519], ["O", "4b", 0.25, 0.6835, 0.4611], ["O", "8c", 0.0634, 0.6273, 0.146], ["O", "8c", 0.0636, 0.6292, 0.7671]], "relaxed_in": "r²SCAN", "starting_structure": "a calculated one from the Materials Project"}, "values": {"sites": {"Rb": {"Vzz_1e21_V_per_m2": -1.43, "asymmetry": 0.15, "isotope": "87Rb", "quadrupole_coupling_size_MHz": 4.61, "highest_NQR_line_MHz": 2.31}, "W": {"Vzz_1e21_V_per_m2": 27.4, "asymmetry": 0.25}, "Sb": {"Vzz_1e21_V_per_m2": -6.09, "asymmetry": 0.31, "Vzz_axis": "at 16° to its shortest bond (to O)", "isotope": "121Sb", "quadrupole_coupling_size_MHz": 80.0, "highest_NQR_line_MHz": 23.6}, "O1": {"Vzz_1e21_V_per_m2": 11.4, "asymmetry": 0.66, "isotope": "17O", "quadrupole_coupling_size_MHz": 7.08, "highest_NQR_line_MHz": 1.98}, "O2": {"Vzz_1e21_V_per_m2": 2.36, "asymmetry": 0.12, "isotope": "17O", "quadrupole_coupling_size_MHz": 1.46, "highest_NQR_line_MHz": 0.437}, "O3": {"Vzz_1e21_V_per_m2": 7.35, "asymmetry": 0.37, "isotope": "17O", "quadrupole_coupling_size_MHz": 4.55, "highest_NQR_line_MHz": 1.33}, "O4": {"Vzz_1e21_V_per_m2": 8.57, "asymmetry": 0.1, "isotope": "17O", "quadrupole_coupling_size_MHz": 5.3, "highest_NQR_line_MHz": 1.59}}}, "ground_state": {"method": "r²SCAN", "program": "dft", "energy_above_hull_meV_per_atom": 0, "magnetic_order": "none"}, "notes_on_the_results": {"notes": ["By Löwdin's projections, Sb's p orbital along the axis of Vzz holds 0.59 electrons, and the two across it 0.58 each on average. These counts move charge from anions to cations, so they compare only between sites with like neighbours, and to about 0.03 electron. In our tests an imbalance of under 0.2 electron followed the gradient poorly."]}, "run_times": {"this_property": ["r²SCAN single point with electric field gradients (18 atoms, 144 k-points): 35 s on 4 vCPUs (Intel Xeon).", "r²SCAN single point (18 atoms, 144 k-points): 64 s on 4 vCPUs (Intel Xeon).", "Together these used 6.6 vCPU-minutes."]}}